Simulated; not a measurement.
{"fragment": "CH3", "formula": "CH3", "covered_by": "Si*, 18 in the cell, or 16.1 a nm²", "face": "CoSi₂(111)", "about": "Part of a network of reactions for the thermal atomic layer deposition of CoSi2 on itself. The slab was cut from the crystal at rev-vdW-DF2's lattice (a = 5.349 Å), and is 10.7 Å thick, with its lowest 50% of atoms held and Si outermost. In rev-vdW-DF2 it had the lowest surface energy of 18 endings of 9 low-index faces that aren't polar, each in its smallest cell, at chemical potentials midway between those of the film's equilibria with its two neighbouring solids. In rev-vdW-DF2's tests of this slab with Cl, CO and an adatom, a finer k-mesh than the energies' moved an energy of adsorption by up to 0.02 eV (1.6%), a wider cell (where the site was the same) by 0.01 eV (1.2%), and more held layers by 0.09 eV (7.5%), where the percentages are of those energies' mean size.", "method": "Plane-wave PAW DFT in our DFT code. rev-vdW-DF2 made the structures and vibrations, from starts that learned potentials proposed, and r²SCAN+rVV10, optB88-vdW and RPBE are single points on those structures. optB88-vdW is close kin to rev-vdW-DF2, so their agreement shows little. RPBE has no dispersion, so it binds large fragments too weakly, to the slab and to each other. A star marks what is adsorbed. Energies are electronic, with no zero-point energy unless they say so. PET-MAD ran with D3 dispersion. The slab is Co36Si72, with its lowest 54 atoms held, in a cell of 1.12 nm² by 27.5 Å, with a dipole correction. Its k-mesh is 2×2 shifted for structures and 3×3 shifted for energies, which are extrapolated from a Gaussian smearing of 0.2 eV. Each energy had a search for lower electronic states. rev-vdW-DF2's also tested for a magnet, and the other methods have spin only where it found one. In a bond or a structure the slab's atoms are marked (s) and the layer's (l), and z is from the slab's highest atom under the layer alone. Atoms count as bonded within 1.22 times the sum of their covalent radii plus 0.1 Å, and hollows of different stacking aren't told apart. Wavenumbers are with the slab held still, so by the reduced mass the stretch of a bond to one of its atoms is too low, by up to about half where that atom is much the lighter. The layer is held still too, so the stretch of a heavy atom's bond to one of its light atoms can be several times too low. The layer serves as the surface. Its atoms stay near their places in the lowest arrangement found in which all touch the slab, and none of the slab's moves by over about 1.8 Å. Each energy is taken against that layer alone. Whatever the equation names is added to the whole layer. Whether such a layer would form, or last at a process's temperature, isn't tested here.", "the_layer_alone_in_rev-vdW-DF2": {"copies_by_their_bonds": {"Si to 1 Si": 9, "Si to 1 Co and 3 Si": 9}, "contacts_of_bonding_length_between_copies": {"Si–Si": 27}}, "known_errors": ["Against 9 binding energies of H, O and small molecules on Ru, Rh and Ir, derived from measurements, the mean absolute error was 0.33 eV (29% of the mean size) in rev-vdW-DF2, 0.49 (43%) in r²SCAN+rVV10, 0.33 (29%) in optB88-vdW and 0.29 (25%) in RPBE. In rev-vdW-DF2, all of them were too strong. RPBE's error is mostly that of NH₃ and two alkanes, which it binds too weakly or not at all. In rev-vdW-DF2, 7 differences between them of over 0.2 eV (0.61 on average) were 25% off, and 100% had the right sign. So rev-vdW-DF2 missed our pass mark (0.2 eV and 25%, with differences under 50% off and 85% right in sign). Trends between faces are barely tested. No measured case had a halogen, a precursor or a large ligand, or was on Mo or a compound.", "That check is of clean faces. Among spectators only two values were checked, water's binding among O on Ru and CO's barrier to burning among O on Rh (with 0.44 of a layer, against the measured 0.5), and the mean absolute error was 0.18 eV (20% of the mean size) in rev-vdW-DF2, 0.33 (37%) in r²SCAN+rVV10, 0.18 (21%) in optB88-vdW and 0.27 (30%) in RPBE. These are too few for a pass.", "A lower arrangement may exist. A fragment that is no step's reactant has seldom had such a start.", "Of 161 random states and tops on covered faces, a search twice as long from another seed found one lower by over 0.1 eV for 29 (18%), by 1.12 eV at most, and only a higher one for 25. It found one for 1 of the 2 that had none.", "In 14 random cases with no spin in the narrower cells, VASP's r²SCAN+rVV10 gave the saddles' heights over their two ends within 0.008 eV of this program's on average (1.0% of their mean size), and 0.04 eV at worst."], "search": "The learned potential PET-MAD relaxed 32 starts, and then 16 changes to the lowest. Another learned potential relaxed the lowest again, with more starts. DFT relaxed 2 of the proposed structures.", "reaction": "CH3(g) → CH3*", "its_energy_eV": {"covered": {"rev-vdW-DF2": -2.76, "r²SCAN+rVV10": -2.76, "optB88-vdW": -2.75, "RPBE": -2.35, "range": "0.41 eV, 15% of their mean size (0.01 eV without RPBE)", "signs": "agree"}, "clean": {"rev-vdW-DF2": -2.35, "r²SCAN+rVV10": -2.34, "optB88-vdW": -2.32, "RPBE": -1.9}}, "rise_from_the_clean_face_eV": {"rev-vdW-DF2": -0.41, "r²SCAN+rVV10": -0.43, "optB88-vdW": -0.43, "RPBE": -0.45, "range": "0.04 eV, 9% of their mean size (0.02 eV without RPBE)", "signs": "agree"}, "in_rev-vdW-DF2": {"bonded": "C to 1 Si", "bonded_on_the_clean_face": "C to 1 Si", "bonds_to_the_slab_Å": {"C1–Si(l)": [1.89]}, "own_bonds_Å": {"C1–H2": 1.1, "C1–H3": 1.1, "C1–H4": 1.1}, "bader_charge_e": -0.61, "bader_charges_e": {"C1": -0.7, "H2": 0.03, "H3": 0.03, "H4": 0.03}, "work_function_eV": {"the_layer_alone": 5.13, "with_it": 4.86}, "structure_Å": "C1 0.00 0.00 4.47; H2 0.88 -0.54 4.85; H3 0.03 1.04 4.85; H4 -0.91 -0.49 4.85; Si(l) 0.01 0.00 2.59"}, "run_times": ["a search for a fragment's layers with the learned potential PET-MAD (134 atoms): 4,875 s on 16 vCPUs (AMD EPYC).", "anneals by molecular dynamics, and relaxations with a learned potential, and not DFT (126 atoms): 145 s on one shared H100.", "relaxations with a learned potential, and not DFT, 2 runs (126 to 130 atoms): 2 to 5 s each on one shared H100.", "rev-vdW-DF2 relaxation of a slab in our DFT code, 5 runs (126 to 130 atoms): 55 to 173 s each on 16 vCPUs (AMD EPYC, Intel Xeon).", "rev-vdW-DF2 single point on a slab in our DFT code, with a search for lower electronic states, 3 runs (126 to 130 atoms): 25 to 994 s each on 16 vCPUs (AMD EPYC, Intel Xeon).", "a search for a fragment's poses with the learned potential PET-MAD (130 atoms): 202 s on 16 vCPUs (AMD EPYC).", "r²SCAN+rVV10 single point on a slab in our DFT code, with a search for lower electronic states, 2 runs (126 to 130 atoms): 188 to 192 s each on 16 vCPUs (AMD EPYC).", "optB88-vdW single point on a slab in our DFT code, with a search for lower electronic states, 2 runs (126 to 130 atoms): 59 to 89 s each on 16 vCPUs (AMD EPYC).", "RPBE single point on a slab in our DFT code, with a search for lower electronic states, 2 runs (126 to 130 atoms): 55 to 60 s each on 16 vCPUs (AMD EPYC, Intel Xeon).", "rev-vdW-DF2 force constants of an adsorbate by finite differences in our DFT code (130 atoms): 855 s on 16 vCPUs (AMD EPYC)."]}